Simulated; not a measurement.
{"formula": "PbSe", "space_group": "Fm-3m", "property": "a dopant's or impurity's charge states, levels and formation energy", "of": {"defect": "Er on Pb's site"}, "series": ["Guests on Pb's site in PbSe (Fm-3m)", "Er on Pb's site in different crystals"], "results": {"r²SCAN+rVV10": {"method": {"name": "r²SCAN+rVV10 supercell at one k-point, searched from several starting structures in PBEsol, corrected for its size, and set against HSE06's band edges, with the energies of the states that are stable or nearly so from a larger supercell of 128 atoms at four k-points, with the 4f electrons of Er held in the core, as many as Er³⁺ has", "program": "VASP 6.6.1 for the supercells and the alignment of the band edges, and our DFT code for the host's permittivities, gap in HSE06 and competing phases, with our own scripts for the search, the relaxations and the size correction", "known_error": "As it's run here, 16 levels of single donors were 0.12 eV from measured ones on average, or 39% of their mean depth. It gave no value for 4 more, which may be the harder ones. For impurities of all sorts it missed our pass mark in Ge, since it lacked over a fifth of the levels and it often mistook the change from one guest to another: 29 levels were 24% of the gap off on average, and mostly too high. The tests of the method as it's run here weren't blind: the calculation, and our rules for which values count, were refined after results on those cases had been seen, though nothing was fitted to them. With earlier builds and no larger supercell, a blind test missed our pass mark on 20 donors, whose depths were 0.15 eV from measured ones on average (75% of the mean depth). Any level at which the 4f shell of Er gains or loses an electron is missing, and so is any charge that needs one. Formation energies were checked only for 8 interstitial 3d metals in Si, and were 0.43 eV (16%) from measured ones on average, and mostly too low.", "formation_energies": "They are VASP's, all raised by 0.04 eV, which is our DFT code's difference from it on single points at a charge of +1, each with its own elements. That is because VASP's PAW files here are lighter."}, "values": {"host_band_gap_in_HSE06_eV": 0.72, "stable_charges": [1, 0], "further_charges_may_be_stable": true, "transition_levels": [{"charges": "+1/0", "rests_on": "a hydrogen-like model with r²SCAN's band mass", "above_valence_band_eV": 0.72, "below_conduction_band_eV": 0.0, "kind": "shallow donor"}], "formation_energy_with_fermi_level_at_valence_band_top_eV": {"+1": -3.98, "0": -3.26}, "formation_energy_with_fermi_level_in_mid_gap_eV": -3.62, "growth_for_these_energies": {"chemical_potentials_from_elements_at_0_K_eV": {"Er": 0.0, "Pb": 0.0}}}, "bader_charges": {"method": "Bader's partition of r²SCAN+rVV10's density in our DFT code, on VASP's structures and spins, in units of e. They are usually much smaller than formal charges.", "by_the_cell's_charge": {"+1": {"guest": 1.89, "atom_that_it_replaces": 0.96, "nearest_neighbours": [{"element": "Se", "count": 6, "mean_charge": -1.04, "in_the_perfect_crystal": -0.96}]}}}, "second_code": {"method": "Our DFT code repeated the stable states in r²SCAN+rVV10 as single points on VASP's structures and spins, with its own PAW files and its own energies of the elements. It then searched each for a lower electronic state, with the spin free and the atoms held. The structures, the band edges, any change in a larger supercell and any hydrogen-like estimate are taken from the first calculation, so those aren't checked.", "formation_energy_from_the_elements_in_mid_gap": {"VASP_eV": -3.66, "dft_eV": -3.62, "difference_as_percent": 1.1}, "search_by_charge": {"+1": "It found no state more than 0.05 eV lower."}}}, "HSE06": {"method": {"name": "HSE06 supercell at one k-point, with the atoms relaxed from where r²SCAN+rVV10 left them after a search in PBEsol, and corrected for its size, with r²SCAN+rVV10's changes of energy in a larger supercell of 128 atoms at four k-points, with the 4f electrons of Er held in the core, as many as Er³⁺ has", "program": "Our DFT code, after the semilocal runs in VASP 6.6.1, with our own scripts for the search, the relaxations and the size correction", "known_error": "As it's run here, 19 levels of single donors were 0.10 eV from measured ones on average, or 32% of their mean depth. It gave no value for 1 more, which may be the harder ones. For impurities of all sorts it missed our pass mark in Ge, since it lacked over a fifth of the levels and it often mistook the change from one guest to another: 30 levels were 24% of the gap off on average, and mostly too high. The tests of the method as it's run here weren't blind: the calculation, and our rules for which values count, were refined after results on those cases had been seen, though nothing was fitted to them. With an earlier build of VASP, no larger supercell and the atoms held, a blind test missed our pass mark on 20 donors, whose depths were 0.13 eV from measured ones on average (59% of the mean depth). Any level at which the 4f shell of Er gains or loses an electron is missing, and so is any charge that needs one."}, "values": {"host_band_gap_eV": 0.72, "stable_charges": [1, 0], "further_charges_may_be_stable": true, "transition_levels": [{"charges": "+1/0", "rests_on": "a hydrogen-like model with r²SCAN's band mass", "above_valence_band_eV": 0.72, "below_conduction_band_eV": 0.0, "kind": "shallow donor"}]}}, "DD-RSH-CAM": {"method": {"name": "DD-RSH-CAM supercell at one k-point, with the atoms relaxed from where r²SCAN+rVV10 left them after a search in PBEsol, and corrected for its size, with r²SCAN+rVV10's changes of energy in a larger supercell of 128 atoms at four k-points, with the 4f electrons of Er held in the core, as many as Er³⁺ has", "program": "Our DFT code, after the semilocal runs in VASP 6.6.1, with our own scripts for the search, the relaxations and the size correction", "known_error": "As it's run here, 20 levels of single donors were 0.15 eV from measured ones on average, or 50% of their mean depth, and mostly too deep. For impurities of all sorts it missed our pass mark in Ge, since it lacked over a fifth of the levels and it often mistook the change from one guest to another: 30 levels were 23% of the gap off on average, and mostly too high. The tests of the method as it's run here weren't blind: the calculation, and our rules for which values count, were refined after results on those cases had been seen, though nothing was fitted to them. With an earlier build of VASP, no larger supercell and the atoms held, a blind test missed our pass mark on 17 donors, whose depths were 0.19 eV from measured ones on average (79% of the mean depth). Any level at which the 4f shell of Er gains or loses an electron is missing, and so is any charge that needs one."}, "values": {"host_band_gap_eV": 0.54, "stable_charges": [1, 0], "further_charges_may_be_stable": true, "transition_levels": [{"charges": "+1/0", "rests_on": "a hydrogen-like model with r²SCAN's band mass", "above_valence_band_eV": 0.54, "below_conduction_band_eV": 0.0, "kind": "shallow donor"}]}}}, "agreement": "The functionals r²SCAN+rVV10, HSE06 and DD-RSH-CAM agree that this defect can turn positive (a donor level), and that it is stable at a charge of +1 and 0. A level counts here however deep it is, and needn't dope the crystal. Further charges may be stable in each. The one level that can be compared is (+1/0): r²SCAN+rVV10, HSE06 and DD-RSH-CAM make it shallow by the same hydrogen-like model, and differ by under 1% of the gap. These results aren't independent: the hybrids start from r²SCAN+rVV10's structures and spins, or from each other's, and try no other charge, and r²SCAN+rVV10 takes HSE06's band edges.", "formation_energy_from_the_elements_in_mid_gap": {"about": "The guest comes from its element at 0 K, and any atom that it replaces returns to its own, so no compound limits their chemical potentials. The Fermi level is in the middle of HSE06's gap, and each method has its own lowest charge there. The elements have r²SCAN's structures and magnetic orders in each method, but for weak moments and moves worth under 0.05 eV, and any change that r²SCAN found in a larger supercell is added in each. Unless it's noted otherwise, the r²SCAN and rev-vdW-DF2 values are VASP's, shifted by our DFT code's difference from it on single points in r²SCAN. The HSE06 value comes from the same code and supercells as its levels, with no dispersion forces. The rev-vdW-DF2 value comes from single points in VASP on r²SCAN's structures and spins, at each charge within 0.5 eV of the lowest in r²SCAN. HSE06's and rev-vdW-DF2's formation energies haven't been checked against measurements. The 4f electrons of Er are held in the core, in the metal too, which may move all these values alike by some tenths of an eV.", "r²SCAN+rVV10": {"program": "VASP, shifted towards our DFT code", "charge": 1, "energy_eV": -3.62}, "HSE06": {"program": "our DFT code", "charge": 1, "energy_eV": -3.75, "by_charge_with_fermi_level_at_valence_band_top_eV": {"+1": -4.11}}, "rev-vdW-DF2": {"program": "VASP, shifted towards our DFT code", "charge": 1, "energy_eV": -3.24}, "agreement": {"on_the_sign": "they agree", "spread_eV": 0.51, "spread_as_percent_of_the_mean_size": 14}}, "explaining_quantities": {"about": "These are for the first supercell, and the charges that came out stable, except those whose energy is only an estimate. Each functional relaxes from the last one's structure, and stops once it's predicted to gain under 8 meV more (16 in r²SCAN, after its first step), so distances may be a few hundredths of an Å off its own minimum, or still the last one's. One k-point can split bonds that should be equal, by as much as 6% for a soft centre in a narrow gap, and so a splitting of that size doesn't show a real distortion. A guest's move off its site may be false too. Orbitals are Kohn–Sham ones at the supercell's one k-point, which misses the band edges, and count from that functional's own valence-band top with no correction for the cell's charge, so they aren't transition levels. The nearest atoms needn't all be bonded.", "host_band_edges_on_r²SCAN+rVV10's_structure_with_the_mean_potentials_aligned": {"r²SCAN+rVV10": {"valence_band_top_eV": 0.0, "conduction_band_bottom_eV": 0.57}, "HSE06": {"valence_band_top_eV": -0.12, "conduction_band_bottom_eV": 0.6}}, "host_static_permittivity_in_r²SCAN_principal_values": [215.4, 215.4, 215.4], "r²SCAN+rVV10": {"moments_and_shares": "within VASP's atomic spheres", "nearest_atoms_of_the_replaced_atom_Å": {"Se": [3.07, 3.07, 3.07, 3.07, 3.07, 3.07]}, "by_charge": {"+1": {"no_atom_moved_in_this_functional": true, "nearest_atoms_Å": {"Se": [2.86, 2.86, 2.89, 2.89, 2.89, 2.89]}, "guest_off_its_site_Å": 0.0, "largest_move_of_a_host_atom_Å": 0.22, "the_cell's_moment_μB": 0, "highest_filled_orbital": {"eV": -0.4, "percent_on_the_guest": 1}, "lowest_empty_orbital": {"eV": 0.93, "percent_on_the_guest": 1}}}}, "HSE06": {"moments_and_shares": "Hirshfeld's and Voronoi's, in our DFT code", "nearest_atoms_of_the_replaced_atom_Å": {"Se": [3.07, 3.07, 3.07, 3.07, 3.07, 3.07]}, "by_charge": {"+1": {"nearest_atoms_Å": {"Se": [2.89, 2.89, 2.91, 2.91, 2.91, 2.92]}, "guest_off_its_site_Å": 0.0, "largest_move_of_a_host_atom_Å": 0.19, "the_cell's_moment_μB": 0, "highest_filled_orbital": {"eV": -0.45, "percent_on_the_guest": 1}, "lowest_empty_orbital": {"eV": 1.11, "percent_on_the_guest": 0}}}}, "DD-RSH-CAM": {"moments_and_shares": "Hirshfeld's and Voronoi's, in our DFT code", "nearest_atoms_of_the_replaced_atom_Å": {"Se": [3.07, 3.07, 3.07, 3.07, 3.07, 3.07]}, "by_charge": {"+1": {"nearest_atoms_Å": {"Se": [2.88, 2.88, 2.9, 2.9, 2.9, 2.9]}, "guest_off_its_site_Å": 0.0, "largest_move_of_a_host_atom_Å": 0.2, "the_cell's_moment_μB": 0, "highest_filled_orbital": {"eV": -0.48, "percent_on_the_guest": 1}, "lowest_empty_orbital": {"eV": 0.93, "percent_on_the_guest": 0}}}}}, "structure": {"host": {"relaxed_in": "r²SCAN+rVV10", "relaxed_by": "our DFT code", "cell": {"a": 6.141}, "sites": [["Pb", "4a", 0, 0, 0], ["Se", "4b", 0.5, 0.5, 0.5]], "starting_structure": "a measured one from the Crystallography Open Database"}, "defect_in_r²SCAN+rVV10": {"supercell_vectors_Å": [[9.211, 0.0, -9.211], [0.0, 9.211, -9.211], [9.211, 9.211, 0.0]], "the_16_nearest_atoms_from_the_guest_by_charge_Å": {"+1": [["Se", 0.0, 2.86, 0.0], ["Se", 0.0, -2.86, 0.0], ["Se", 2.89, 0.0, -0.01], ["Se", -2.89, 0.0, 0.01], ["Se", -0.01, 0.0, 2.89], ["Se", 0.01, 0.0, -2.89], ["Pb", 0.01, -3.08, -3.06], ["Pb", -3.06, -3.08, 0.01], ["Pb", 0.0, 3.08, -3.06], ["Pb", 3.06, 3.08, 0.01], ["Pb", 0.0, 3.08, 3.07], ["Pb", -3.06, 3.08, 0.0], ["Pb", 3.07, -3.08, 0.01], ["Pb", 0.0, -3.08, 3.08], ["Pb", 3.08, 0.0, -3.08], ["Pb", -3.08, 0.0, 3.09]]}}}, "notes": {"on all the methods": ["Charges from +1 to −1 were calculated, in a supercell of 54 atoms whose images lie 13.0 Å apart. There, at one mean-value k-point, away from Γ, VASP relaxed 13 defect structures with PBEsol, and then, with r²SCAN+rVV10, the best at each charge that the defect held. A relaxation stops, often at its first step in the second functional, once it is predicted to gain under 4 meV more in the first or 8 meV in the second (16 after its first step), and that gain is counted. One that runs out of steps may have up to 50 meV left. The size correction (after Kumagai and Oba) uses a static permittivity of over 200. Of the structures in PBEsol, 4 began from random distortions, at a charge of +1. Where PBEsol left other forms near the best there, the lowest few were relaxed in r²SCAN+rVV10 too. That stage found no clearly lower state that is counted.", "The 4f electrons of Er are held in the core, so any band edge, level or trapping that they would bring is left out. At a charge of −1 the extra electrons spread widely from each of the search's usual starting structures that settled in PBEsol, whose conduction band lies too low. So three distorted starting structures were relaxed again at a k-point where that band lies 0.86 eV higher. None gave a settled structure with those electrons localised in the gap. A DX centre isn't ruled out.", "Only the nearest neighbours are listed, so longer bonds may be left out.", "Every value leaves out spin–orbit coupling, which in r²SCAN+rVV10 narrows the host's gap by 0.54 eV (95%).", "The host was relaxed with its symmetry kept. On a coarser k-mesh that both codes took, VASP's gap with the supercell's PAW files differs from our DFT code's in HSE06 by +0.020 eV (+2.7%), and in DD-RSH-CAM by +0.061 eV (+11.4%). The conduction-band bottom is set by our DFT code's gap, so depths below it from VASP's cells would change by as much against VASP's own.", "DD-RSH-CAM's share of exact exchange comes from the electronic permittivity in r²SCAN, and wasn't made self-consistent. Fitted to the screening in the random-phase approximation on r²SCAN's bands, its inverse range is 1.19 Å⁻¹.", "Spin–orbit coupling closes the host's gap in r²SCAN, or nearly does, and may invert its bands, so that gap's change may understate how far the edges move.", "The search can still miss a lower structure. In 91 settled defects of a random sample, twelve further random starting structures at each charge that they held lowered the least energy at some Fermi level by over 0.1 eV in 11, in r²SCAN's first supercell. The median of those falls was 0.4 eV (17% of the gap), and the largest 1.9 eV. Counting unstable charges too, 27 of 424 states fell by over 0.1 eV. This record's values include no such further random structures.", "To scale any error here, 0.1 eV is 14% of this crystal's gap in HSE06. The tests and other runs of ours that the methods' notes cite mostly used earlier builds of the programs."], "on r²SCAN+rVV10": ["Aligned by the mean electrostatic potential, HSE06's valence-band top lies 0.12 eV below r²SCAN+rVV10's, and its conduction-band bottom 0.03 eV above r²SCAN+rVV10's, whose gap is 0.57 eV with the supercell's settings. Unless it is said below, a deep level stays put while those edges move, so its depth changes by that edge's shift.", "With r²SCAN+rVV10, VASP also relaxed the states that are stable or nearly so in a larger supercell, of 128 atoms whose images lie 17.4 Å apart, and corrected them likewise. That changed their energies by +0.11 eV at +1. In that cell they and the perfect crystal were last relaxed with four k-points in place of one, which by itself changed their energies by up to 0.03 eV. The results include those changes, while the structures are the first cell's. Any other charge takes the change of the nearest one that was repeated. Counting from the valence-band top, the first cell alone gave (+1/0) shallow, under 0.01 eV from the conduction-band bottom by a hydrogen-like model. A still larger cell might move the formation energy by up to as much again, either way.", "The level (+1/0) is shallow: no deeper state of its electron was found by a search that began in PBEsol, and a hydrogen-like model with a calculated band mass of 0.17 free-electron masses binds it by under 0.01 eV.", "At a charge of +1, it has 6 Se at 2.86 to 2.89 Å, where Pb had 6 Se at 3.07 Å.", "The formation energies count from the elements at 0 K, and not from a real growth, since a compound that limits that is held out so that predictions can be checked on it. So they don't tell how readily the defect forms, and may be below zero."], "on HSE06": ["Our DFT code then relaxed the perfect cell and two of the defect's structures in HSE06, on the same lattice but without dispersion forces. The perfect cell's atoms hardly moved. The valence-band top is the perfect cell's highest level, moved by HSE06's step from its k-point to the true top, and the gap of 0.7 eV is HSE06's by our DFT code.", "At each structure's end our DFT code searched for a lower electronic state, with the net spin free. The atoms were held in that search, so it can miss a state that is lower only once they have moved. For the states that count it found none more than 0.03 eV lower.", "With r²SCAN+rVV10, VASP also relaxed the states that are stable or nearly so in a larger supercell, of 128 atoms whose images lie 17.4 Å apart, and corrected them likewise. That changed their energies by +0.11 eV at +1. In that cell they and the perfect crystal were last relaxed with four k-points in place of one, which by itself changed their energies by up to 0.03 eV. HSE06 wasn't run in that cell, and its energies at those charges are given the same changes. Any other charge takes the change of the nearest one that was repeated.", "As the Fermi level rises through the gap, the defect's charge goes from +1 to 0. (+1/0) is shallow: no deeper state of its electron was found, and a hydrogen-like model with a calculated band mass of 0.17 free-electron masses binds it by under 0.01 eV. No negative state was found to be stable in the gap.", "Counting from the valence-band top, the study from r²SCAN+rVV10's energies, in the same gap, has (+1/0) shallow, under 0.01 eV from the conduction-band bottom by a hydrogen-like model.", "At a charge of +1, it has 6 Se at 2.89 to 2.92 Å, where Pb had 6 Se at 3.07 Å.", "In HSE06 some of the charge is in a band at a charge of 0, so that state is left out.", "The defect's own relaxation in HSE06 gained 0.00 eV at +1.", "These further numbers aren't settled. A state at a charge of 0 isn't counted, since some of the charge is in a band. If it is counted, then by HSE06's own states, at +1 and 0, (+1/0) lies 0.28 eV inside the conduction band. The energy of so spread an electron depends on the cell. At its one k-point, the perfect crystal's lowest empty level lies 0.36 eV above the conduction-band bottom, and the electron gains up to 0.08 eV by exchange with itself.", "A shallow level's depth isn't the hybrid's own, since the model takes the mass and permittivity that the study in r²SCAN used."], "on DD-RSH-CAM": ["Our DFT code then relaxed the perfect cell and two of the defect's structures in DD-RSH-CAM, on the same lattice but without dispersion forces. The perfect cell's atoms hardly moved. The valence-band top is the perfect cell's highest level, moved by DD-RSH-CAM's step from its k-point to the true top, and the gap of 0.5 eV is DD-RSH-CAM's by our DFT code. DD-RSH-CAM's share of exact exchange falls from 100% at short range to 6% at long range, which is the inverse of the crystal's electronic permittivity, and is half way between at 0.4 Å.", "At each structure's end our DFT code searched for a lower electronic state, with the net spin free. The atoms were held in that search, so it can miss a state that is lower only once they have moved. For the states that count it found none more than 0.03 eV lower.", "With r²SCAN+rVV10, VASP also relaxed the states that are stable or nearly so in a larger supercell, of 128 atoms whose images lie 17.4 Å apart, and corrected them likewise. That changed their energies by +0.11 eV at +1. In that cell they and the perfect crystal were last relaxed with four k-points in place of one, which by itself changed their energies by up to 0.03 eV. DD-RSH-CAM wasn't run in that cell, and its energies at those charges are given the same changes. Any other charge takes the change of the nearest one that was repeated.", "As the Fermi level rises through the gap, the defect's charge goes from +1 to 0. (+1/0) is shallow: no deeper state of its electron was found, and a hydrogen-like model with a calculated band mass of 0.17 free-electron masses binds it by under 0.01 eV. No negative state was found to be stable in the gap.", "Counting from the valence-band top, the study from r²SCAN+rVV10's energies, in HSE06's gap of 0.7 eV, has (+1/0) shallow, under 0.01 eV from the conduction-band bottom by a hydrogen-like model.", "At a charge of +1, it has 6 Se at 2.88 to 2.90 Å, where Pb had 6 Se at 3.07 Å.", "In DD-RSH-CAM some of the charge is in a band at a charge of 0, so that state is left out.", "The defect's own relaxation in DD-RSH-CAM gained 0.01 eV at +1.", "These further numbers aren't settled. A state at a charge of 0 isn't counted, since some of the charge is in a band. If it is counted, then by DD-RSH-CAM's own states, at +1 and 0, (+1/0) lies 0.27 eV inside the conduction band. The energy of so spread an electron depends on the cell. At its one k-point, the perfect crystal's lowest empty level lies 0.36 eV above the conduction-band bottom, and the electron gains up to 0.10 eV by exchange with itself.", "A shallow level's depth isn't the hybrid's own, since the model takes the mass and permittivity that the study in r²SCAN used."]}, "run_times": ["HSE06 single point, with a search for lower states, in our DFT code (54 atoms): 1,402 s on 8 vCPUs (Intel Xeon).", "HSE06 relaxation, with a search for lower states, in our DFT code, 3 runs (54 atoms): 420 to 2,264 s each on 8 vCPUs (Intel Xeon).", "HSE06 band edges of the host in our DFT code (2 atoms): 14 s on 16 vCPUs (AMD EPYC).", "DD-RSH-CAM single point, with a search for lower states, in our DFT code (54 atoms): 593 s on 8 vCPUs (AMD EPYC).", "DD-RSH-CAM relaxation, with a search for lower states, in our DFT code, 3 runs (54 atoms): 758 to 1,240 s each on 8 vCPUs (AMD EPYC, Intel Xeon).", "DD-RSH-CAM band edges of the host in our DFT code (2 atoms): 14 s on 16 vCPUs (AMD EPYC).", "HSE06 single point of a reference in our DFT code, 2 runs (1 to 2 atoms): 21 to 53 s each on 8 vCPUs (AMD EPYC, Intel Xeon).", "r²SCAN+rVV10 single point, with a search for lower states, in our DFT code, 2 runs (54 atoms): 74 to 75 s each on 8 vCPUs (Intel Xeon).", "r²SCAN+rVV10 single point of a reference in our DFT code, 2 runs (1 to 2 atoms): 3 to 5 s each on 8 vCPUs (AMD EPYC)."]}